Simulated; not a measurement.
{"series": "Crystals of M(C6H10O)(C5H5) (C6H10O is C=CCOCC=C; C5H5 is c1cc[cH-]c1)", "what_changes": "the metal M, or the crystal's form", "about": "These values are gathered from the members' own records, and the series may have further members that aren't given here. A pair of members is compared in the methods that have both. The methods disagree on it if two put it in opposite orders, each by more than any stated margin, and it's otherwise too close to tell if one is within that margin. Signs are counted likewise. A percentage is null where the mean size is within the margin. Agreement between methods doesn't show that they're right.", "quantities": [{"quantity": "the static energy of sublimation, in kJ/mol", "methods_and_checks": ["Plane-wave PAW DFT in VASP 6.6.1, at 520 eV, without spin–orbit coupling. rev-vdW-DF2 relaxed the crystal, with its cell and in its starting symmetry unless a mode at Γ proved clearly unstable, and the free molecule. r²SCAN-D4, r²SCAN+rVV10 and, in all but the dearest crystals, PBE0-D4 are single points on those structures. The compound is taken to stay this crystal and to evaporate whole: melting, other crystal forms, the loss of a ligand and decomposition weren't calculated, so a value doesn't show that it can be sublimed. In a check against measurements, rev-vdW-DF2 met our marks for enthalpies and temperatures, but missed our mark for changes between like compounds. They're mostly halides, carbonyls, cyclopentadienyls and β-diketonates, with no amide or alkoxide. Some vibrations, single points and gases' shapes were redone after its first scores. On 69 measured crystals the enthalpy's mean error was 13% in rev-vdW-DF2, 13% in r²SCAN-D4, 19% in r²SCAN+rVV10 and 11% in PBE0-D4, with biases of +8%, +3%, +17% and +3%. Part of that is the measurements', as two of one compound differ by 13% on average, in the 39 that have several. In rev-vdW-DF2 the change between 92 like pairs was off by 14 kJ/mol (81% of its mean size), with the right sign in 40 of the 53 changes of 10 kJ/mol or more. On 29, the kelvins at which a measured pressure is reached were off by 8%, 12%, 8% and 12%, in that order of methods, and the pressures by a mean 1.0, 1.6, 1.0 and 1.7 powers of ten. For the 16 metal-organics, hypothetical packings included, log10 of the calculated pressure over the measured one averaged +1.2, +1.9, +0.1 and +2.4, and 9 M(acac)3's entropies of sublimation were 12 to 20% too high, which r²SCAN+rVV10's high enthalpies offset. Hypothetical packings were off by 24% in 25 enthalpies and 15% in 6 temperatures, in rev-vdW-DF2. The worst temperature, ZrBr4's, was off by -44%."], "members": [{"member": "Co(C6H10O)(C5H5) in P2_1/c, COD 4066895", "rev-vdW-DF2": 100.8, "r²SCAN-D4": 93.2, "r²SCAN+rVV10": 107.1, "PBE0-D4": 89.4}, {"member": "Rh(C6H10O)(C5H5) in P2_1/c, hypothetical, packed as its analogue in COD 4066895", "rev-vdW-DF2": 102.3, "r²SCAN-D4": 97.4, "r²SCAN+rVV10": 109.1, "PBE0-D4": 96.0}], "agreement": {"margin": 2.0, "all methods": {"on_each_member's_sign": {"agree": 2, "disagree": 0}, "on_each_pair's_order": {"agree": 0, "disagree": 0, "too_close_to_tell": 1}}, "r²SCAN-D4 against rev-vdW-DF2": {"on_each_member's_sign": {"agree": 2, "disagree": 0}, "on_each_pair's_order": {"agree": 0, "disagree": 0, "too_close_to_tell": 1}, "mean_difference": -6.25, "mean_absolute_difference_as_percent_of_the_mean_size": 6.2, "mean_absolute_difference_in_changes_between_members_as_percent_of_their_mean_size": null}, "r²SCAN+rVV10 against rev-vdW-DF2": {"on_each_member's_sign": {"agree": 2, "disagree": 0}, "on_each_pair's_order": {"agree": 0, "disagree": 0, "too_close_to_tell": 1}, "mean_difference": 6.55, "mean_absolute_difference_as_percent_of_the_mean_size": 6.5, "mean_absolute_difference_in_changes_between_members_as_percent_of_their_mean_size": null}, "PBE0-D4 against rev-vdW-DF2": {"on_each_member's_sign": {"agree": 2, "disagree": 0}, "on_each_pair's_order": {"agree": 0, "disagree": 0, "too_close_to_tell": 1}, "mean_difference": -8.85, "mean_absolute_difference_as_percent_of_the_mean_size": 8.7, "mean_absolute_difference_in_changes_between_members_as_percent_of_their_mean_size": null}}}]}